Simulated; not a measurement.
{"material": "Lu₃Si₅ on CdSe(0001)", "family": "semiconductors under one contact", "design": {"semiconductor": "CdSe", "face": "(0001)", "contact": "Lu3Si5"}, "name": "Lu₃Si₅ on CdSe(0001)", "semiconductor": "CdSe", "semiconductor_face": "(0001)", "contact": "Lu3Si5", "contact_structure": "AlB₂ type with ordered vacancies", "contact_space_group": "P-62m", "spin": "none, so any magnetic order is left out", "terminating_element": null, "segregated_element": null, "method": "Periodic cells of alternating semiconductor and contact, each with two interfaces and its own orientation of the contact, which takes the strain. The learned potential PET-MAD chose each cell's endings and arrangement. Our DFT code then relaxed all but the semiconductor's middle in r²SCAN (PAW, 480 eV). A barrier joins r²SCAN's Fermi level to the bulk's HSE06 band edges through the electrostatic potential in that middle, with spin–orbit coupling in the valence edge. It is the named face's, and the interface energy is the mean of that face's and the opposite one's. The interface energy is against the bulk semiconductor and the strained contact, whose strain energy is the learned potential's, at the chemical potentials given, which are in the middle of any range that is left free, and against the pure element for any added atoms. That with no reservoir has each cell at the potentials that favour it least, of those that the two crystals allow. A relaxation has settled once its forces are under 0.12 eV/Å and the next step promises under 0.03 eV, or once they are under 0.35 eV/Å and two steps have gained under 0.03 eV.", "check_against_measurements": {"summary": "The calculated electron barriers were compared with 84 published values, for cleanly laid metals and a few silicides on 16 semiconductors, and their difference between two semiconductors under one contact was 0.42 eV off (root mean square), or 0.38 eV without two partly finished cases. Diamond, SiC, GaN and ZnO were then set aside, as their barriers had been 0.6 to 1.2 eV off in separate checks of changing the contact, and on the other eleven it was 0.30 eV off, against 0.58 eV for predicting none, with barriers that were 0.16 eV too low on average, and nearly 0.4 eV on ZnS, ZnTe and CdTe. The difference between two contacts on one III–V crystal was worse than predicting none, and so was that between two nitrides or other such compounds on Si or Ge. On Ge, counting a later comparison, six of the seven contacts that were calculated under 0.35 eV measure 0.49 to 0.60. The ordered alloys, InAs, GaSb, AlSb, AlP, BP, BAs, BeTe, CdSe, the polar faces of CdS, compound contacts on any of these but Si and Ge, hole barriers, interface energies and the effect of changing the face are unchecked.", "properties": {"electron barrier": {"bar": "missed, with an error in a change of 0.42 eV, against a bar of 0.40 and 1.50 for predicting no change, once two partly finished cases are counted", "least_change_taken_as_resolved": "0.45 eV"}}, "failed": {"a barrier's change between two contacts on one III–V crystal": "an error in a change of 0.22 eV, against a bar of 0.40 and 0.17 for predicting no change", "a barrier's change between two nitrides or other such compounds on Si or Ge": "an error in a change of 0.36 eV, against a bar of 0.40 and 0.26 for predicting no change"}}, "known_limit": "Where our DFT code holds a lanthanide's 4f shell in the core, it uses pslibrary's PAW files with an added f projector. That projector was set by agreement with VASP, so a repeat in VASP isn't wholly independent.", "notes": ["on this polar face the barrier is rough, as the potential's slope in the semiconductor's middle is followed in a straight line to the face", "the 4f electrons of Lu are held in the core, as for a trivalent atom", "every interface is clean and at 0 K; the search lets the outer 3 to 4 Å of each crystal mix, which for a reactive metal can take up most or all of the contact, as that may be only 11 Å thick", "the search is short and can miss the lowest arrangement, and the barriers have no image lowering or band bending", "the k-mesh is shifted to leave out the zone's centre, so states at a band's very edge aren't sampled; a negative barrier means that the Fermi level lies in the band, and its size is rough", "VASP supplied the band edges' small steps from the k-mesh to the true extrema, and the spin–orbit shift", "the search could add or remove outer atoms, so the element that meets the contact needn't be the one that usually ends this face"], "caution": "Some of these results are doubtful; see the notes after them.", "electron_barrier_eV": 0.17, "hole_barrier_eV": 1.25, "hse06_band_gap_eV": 1.41, "interface_energy_J_per_m2": -1.05, "interface_energy_with_no_reservoir_J_per_m2": -0.02, "values_are": "means over the cells", "cells_without_a_result": 0, "barrier_standard_error_eV": 0.14, "barrier_standard_error_is": "from the 0.14 eV by which such a contact's cells usually scatter", "chemical_potentials_against_the_elements_eV": {"Cd": -0.76, "Se": -0.76, "Lu": -0.87, "Si": -0.52}, "cells": [{"contact_face": "(0001)", "contact_strains_percent": [3.0, 3.0], "area_angstrom2": 114.5, "formula": "Cd48Lu36Se57Si45", "electron_barrier_eV": 0.17, "hole_barrier_eV": 1.25, "interface_energy_J_per_m2": -1.05, "rough_electron_barrier_at_the_opposite_face_eV": -0.43, "k_mesh": [4, 4, 1], "largest_force_eV_per_angstrom": 0.064, "relaxation_settled": true, "thickest_mixed_layer_angstrom": 0.0, "contact_atoms": 81, "contact_atoms_over_3.6_angstrom_from_the_semiconductors": 63, "structure_from_the_learned_potential": {"lattice_angstrom": [[-2.173, 11.292, 0.0], [-8.692, -7.528, 0.0], [0.819, -4.009, 39.925]], "species": ["Si", "Si", "Si", "Si", "Si", "Si", "Si", "Si", "Si", "Si", "Si", "Si", "Si", "Si", "Si", "Lu", "Lu", "Lu", "Lu", "Lu", "Lu", "Lu", "Lu", "Lu", "Se", "Se", "Se", "Se", "Se", "Se", "Se", "Cd", "Cd", "Cd", "Cd", "Cd", "Cd", "Se", "Se", "Se", "Se", "Se", "Se", "Se", "Cd", "Cd", "Cd", "Cd", "Cd", "Cd", "Cd", "Se", "Se", "Se", "Se", "Se", "Se", "Se", "Cd", "Cd", "Cd", "Cd", "Cd", "Cd", "Cd", "Se", "Se", "Se", "Se", "Se", "Se", "Se", "Cd", "Cd", "Cd", "Cd", "Cd", "Cd", "Cd", "Se", "Se", "Se", "Se", "Se", "Se", "Se", "Cd", "Cd", "Cd", "Cd", "Cd", "Cd", "Cd", "Se", "Se", "Se", "Se", "Se", "Se", "Se", "Cd", "Cd", "Cd", "Cd", "Cd", "Cd", "Cd", "Se", "Se", "Se", "Se", "Se", "Se", "Se", "Cd", "Cd", "Cd", "Cd", "Cd", "Cd", "Cd", "Se", "Se", "Se", "Se", "Se", "Se", "Se", "Se", "Lu", "Lu", "Lu", "Lu", "Lu", "Lu", "Lu", "Lu", "Lu", "Si", "Si", "Si", "Si", "Si", "Si", "Si", "Si", "Si", "Si", "Si", "Si", "Si", "Si", "Si", "Lu", "Lu", "Lu", "Lu", "Lu", "Lu", "Lu", "Lu", "Lu", "Si", "Si", "Si", "Si", "Si", "Si", "Si", "Si", "Si", "Si", "Si", "Si", "Si", "Si", "Si", "Lu", "Lu", "Lu", "Lu", "Lu", "Lu", "Lu", "Lu", "Lu"], "cartesian_positions_angstrom": [[-0.883, 1.521, -16.717], [-6.612, -3.489, -16.724], [-7.354, 0.212, -16.708], [-8.691, 2.177, -16.697], [-5.18, 6.52, -16.699], [-4.317, -2.76, -16.656], [-2.152, 3.546, -16.642], [-7.199, -5.791, -16.662], [-2.28, 9.0, -16.629], [-6.182, 4.355, -16.633], [-1.895, -0.668, -16.628], [-2.776, 6.639, -16.62], [-4.961, 0.385, -16.615], [-4.422, 2.734, -16.578], [-8.444, -1.925, -16.613], [-10.29, 3.635, -14.837], [-6.662, 2.249, -14.733], [-4.396, 8.515, -14.713], [-3.78, 4.858, -14.7], [-9.466, -0.112, -14.699], [-7.372, 6.13, -14.703], [-2.949, 1.07, -14.688], [-5.956, -1.457, -14.66], [-8.759, -3.973, -14.66], [-8.156, 3.937, -13.109], [-6.625, -3.536, -13.027], [-3.653, -1.143, -13.016], [-1.613, 5.338, -13.011], [-7.323, 0.25, -12.944], [-0.842, 1.458, -12.951], [-5.23, 6.457, -12.934], [-5.718, 3.87, -11.827], [-2.816, 3.117, -11.806], [-2.088, 10.329, -11.834], [-4.932, 0.984, -11.769], [-2.096, 7.599, -11.455], [-4.503, -3.133, -11.179], [-4.346, 7.606, -9.523], [-4.462, 0.003, -9.358], [-8.836, -0.036, -9.445], [-2.159, 3.686, -9.326], [-6.492, 3.761, -9.318], [-6.34, -3.718, -9.285], [-10.843, 3.736, -9.34], [-8.586, -5.022, -8.455], [-2.206, 6.219, -8.364], [-6.66, -1.239, -8.398], [-8.724, 2.406, -8.408], [-2.173, -1.235, -8.411], [-4.344, 2.482, -8.353], [-6.41, 6.235, -8.344], [-8.692, -5.018, -5.757], [-2.173, 6.273, -5.757], [-6.519, -1.255, -5.757], [-8.692, 2.509, -5.757], [-2.173, -1.255, -5.757], [-4.346, 2.509, -5.757], [-6.519, 6.273, -5.757], [-6.519, -3.764, -4.877], [-8.692, 0.0, -4.877], [-4.346, 0.0, -4.877], [-6.519, 3.764, -4.877], [0.0, 0.0, -4.877], [-2.173, 3.764, -4.877], [-4.346, 7.528, -4.877], [-6.519, -3.764, -2.212], [-8.692, 0.0, -2.212], [-4.346, 0.0, -2.212], [-6.519, 3.764, -2.212], [0.0, 0.0, -2.212], [-2.173, 3.764, -2.212], [-4.346, 7.528, -2.212], [-8.692, -5.018, -1.332], [-2.173, 6.273, -1.332], [-6.519, -1.255, -1.332], [-8.692, 2.509, -1.332], [-2.173, -1.255, -1.332], [-4.346, 2.509, -1.332], [-6.519, 6.273, -1.332], [-8.692, -5.018, 1.332], [-2.173, 6.273, 1.332], [-6.519, -1.255, 1.332], [-8.692, 2.509, 1.332], [-2.173, -1.255, 1.332], [-4.346, 2.509, 1.332], [-6.519, 6.273, 1.332], [-6.519, -3.764, 2.212], [-8.692, 0.0, 2.212], [-4.346, 0.0, 2.212], [-6.519, 3.764, 2.212], [0.0, 0.0, 2.212], [-2.173, 3.764, 2.212], [-4.346, 7.528, 2.212], [-6.519, -3.764, 4.877], [-8.692, 0.0, 4.877], [-4.346, 0.0, 4.877], [-6.519, 3.764, 4.877], [0.0, 0.0, 4.877], [-2.173, 3.764, 4.877], [-4.346, 7.528, 4.877], [-8.692, -5.018, 5.757], [-2.173, 6.273, 5.757], [-6.519, -1.255, 5.757], [-8.692, 2.509, 5.757], [-2.173, -1.255, 5.757], [-4.346, 2.509, 5.757], [-6.519, 6.273, 5.757], [-8.726, -5.009, 8.401], [-2.123, 6.337, 8.424], [-6.489, -1.238, 8.399], [-8.778, 2.515, 8.423], [-2.141, -1.335, 8.424], [-4.348, 2.507, 8.635], [-6.518, 6.234, 8.4], [-6.522, -3.768, 9.12], [-2.13, 3.853, 9.315], [-6.624, 3.752, 9.312], [-4.289, -0.087, 9.315], [-8.649, 0.043, 9.346], [-4.327, 7.462, 9.346], [-2.237, 11.3, 9.354], [-2.177, 8.781, 11.689], [-7.261, 0.072, 11.765], [-5.004, 6.249, 11.766], [-0.791, 1.209, 11.767], [-6.526, -3.767, 11.803], [-7.809, 3.768, 11.856], [-3.709, -1.12, 11.857], [-1.528, 4.88, 11.861], [-10.158, 3.32, 13.35], [-9.438, -0.389, 13.36], [-4.319, 8.371, 13.358], [-7.194, 5.925, 13.413], [-5.887, -1.661, 13.409], [-8.663, -4.26, 13.417], [-6.55, 2.044, 13.515], [-3.657, 4.653, 13.515], [-2.85, 0.84, 13.518], [-4.359, 2.517, 15.348], [-7.014, -6.11, 15.382], [-4.246, -3.012, 15.383], [-8.604, 1.97, 15.393], [-2.698, 6.474, 15.397], [-4.916, 0.194, 15.428], [-2.065, 3.171, 15.428], [-8.326, -2.172, 15.42], [-1.79, -0.911, 15.434], [-2.187, 8.797, 15.442], [-6.096, 4.149, 15.462], [-6.53, -3.755, 15.474], [-0.703, 1.214, 15.479], [-7.29, -0.028, 15.48], [-5.08, 6.3, 15.48], [-3.621, 4.604, 17.388], [-5.802, -1.674, 17.412], [-10.136, 3.346, 17.406], [-2.927, 0.917, 17.392], [-7.269, 5.936, 17.407], [-9.446, -0.345, 17.408], [-6.516, 2.012, 17.383], [-8.684, -4.261, 17.409], [-4.343, 8.295, 17.405], [-4.58, 2.764, 19.328], [-6.755, -3.506, 19.36], [-2.409, 9.032, 19.355], [-7.375, -0.342, 19.402], [-0.86, 0.919, 19.384], [-5.194, 5.934, 19.385], [-1.116, 5.083, 19.32], [-3.288, -1.183, 19.321], [-7.639, 3.824, 19.301], [-5.09, 0.408, 19.352], [-7.26, -5.863, 19.354], [-2.915, 6.681, 19.354], [-2.18, 2.924, 19.358], [-4.35, -3.346, 19.351], [-8.698, 1.667, 19.351], [-3.55, 4.564, 21.303], [-5.708, -1.706, 21.315], [-10.084, 3.326, 21.296], [-2.986, 0.845, 21.31], [-7.321, 5.872, 21.285], [-9.515, -0.402, 21.31], [-6.532, 2.084, 21.287], [-8.713, -4.191, 21.307], [-4.377, 8.355, 21.307]]}, "structure_relaxed_in_r2scan": {"lattice_angstrom": [[-2.173, 11.292, 0.0], [-8.692, -7.528, 0.0], [0.827, -3.999, 39.988]], "species": ["Si", "Si", "Si", "Si", "Si", "Si", "Si", "Si", "Si", "Si", "Si", "Si", "Si", "Si", "Si", "Lu", "Lu", "Lu", "Lu", "Lu", "Lu", "Lu", "Lu", "Lu", "Se", "Se", "Se", "Se", "Se", "Se", "Se", "Cd", "Cd", "Cd", "Cd", "Cd", "Cd", "Se", "Se", "Se", "Se", "Se", "Se", "Se", "Cd", "Cd", "Cd", "Cd", "Cd", "Cd", "Cd", "Se", "Se", "Se", "Se", "Se", "Se", "Se", "Cd", "Cd", "Cd", "Cd", "Cd", "Cd", "Cd", "Se", "Se", "Se", "Se", "Se", "Se", "Se", "Cd", "Cd", "Cd", "Cd", "Cd", "Cd", "Cd", "Se", "Se", "Se", "Se", "Se", "Se", "Se", "Cd", "Cd", "Cd", "Cd", "Cd", "Cd", "Cd", "Se", "Se", "Se", "Se", "Se", "Se", "Se", "Cd", "Cd", "Cd", "Cd", "Cd", "Cd", "Cd", "Se", "Se", "Se", "Se", "Se", "Se", "Se", "Cd", "Cd", "Cd", "Cd", "Cd", "Cd", "Cd", "Se", "Se", "Se", "Se", "Se", "Se", "Se", "Se", "Lu", "Lu", "Lu", "Lu", "Lu", "Lu", "Lu", "Lu", "Lu", "Si", "Si", "Si", "Si", "Si", "Si", "Si", "Si", "Si", "Si", "Si", "Si", "Si", "Si", "Si", "Lu", "Lu", "Lu", "Lu", "Lu", "Lu", "Lu", "Lu", "Lu", "Si", "Si", "Si", "Si", "Si", "Si", "Si", "Si", "Si", "Si", "Si", "Si", "Si", "Si", "Si", "Lu", "Lu", "Lu", "Lu", "Lu", "Lu", "Lu", "Lu", "Lu"], "cartesian_positions_angstrom": [[-0.852, 1.479, -16.723], [-6.636, -3.5, -16.706], [-7.34, 0.214, -16.714], [-8.712, 2.176, -16.731], [-5.166, 6.504, -16.708], [-4.342, -2.808, -16.684], [-2.18, 3.444, -16.662], [-7.177, -5.816, -16.66], [-2.304, 9.005, -16.608], [-6.212, 4.364, -16.635], [-1.927, -0.687, -16.651], [-2.767, 6.661, -16.637], [-4.956, 0.376, -16.618], [-4.466, 2.726, -16.612], [-8.429, -1.922, -16.624], [-10.319, 3.624, -14.83], [-6.684, 2.22, -14.775], [-4.447, 8.475, -14.743], [-3.824, 4.857, -14.759], [-9.425, -0.109, -14.728], [-7.369, 6.16, -14.709], [-2.919, 1.1, -14.749], [-5.985, -1.476, -14.676], [-8.742, -4.004, -14.681], [-8.157, 3.928, -13.104], [-6.644, -3.541, -13.012], [-3.657, -1.129, -13.018], [-1.637, 5.322, -13.026], [-7.281, 0.27, -12.908], [-0.871, 1.455, -12.899], [-5.207, 6.416, -12.893], [-5.735, 3.861, -11.865], [-2.812, 3.115, -11.844], [-2.022, 10.38, -11.803], [-4.92, 0.979, -11.764], [-2.029, 7.637, -11.55], [-4.573, -3.142, -11.271], [-4.336, 7.607, -9.512], [-4.436, 0.016, -9.319], [-8.828, -0.039, -9.425], [-2.17, 3.707, -9.32], [-6.485, 3.754, -9.311], [-6.334, -3.721, -9.257], [-10.833, 3.746, -9.292], [-8.59, -5.001, -8.478], [-2.228, 6.247, -8.385], [-6.647, -1.232, -8.418], [-8.709, 2.404, -8.419], [-2.167, -1.252, -8.423], [-4.336, 2.498, -8.356], [-6.386, 6.245, -8.363], [-8.692, -5.018, -5.757], [-2.173, 6.273, -5.757], [-6.519, -1.255, -5.757], [-8.692, 2.509, -5.757], [-2.173, -1.255, -5.757], [-4.346, 2.509, -5.757], [-6.519, 6.273, -5.757], [-6.519, -3.764, -4.877], [-8.692, 0.0, -4.877], [-4.346, 0.0, -4.877], [-6.519, 3.764, -4.877], [0.0, 0.0, -4.877], [-2.173, 3.764, -4.877], [-4.346, 7.528, -4.877], [-6.519, -3.764, -2.212], [-8.692, 0.0, -2.212], [-4.346, 0.0, -2.212], [-6.519, 3.764, -2.212], [0.0, 0.0, -2.212], [-2.173, 3.764, -2.212], [-4.346, 7.528, -2.212], [-8.692, -5.018, -1.332], [-2.173, 6.273, -1.332], [-6.519, -1.255, -1.332], [-8.692, 2.509, -1.332], [-2.173, -1.255, -1.332], [-4.346, 2.509, -1.332], [-6.519, 6.273, -1.332], [-8.692, -5.018, 1.332], [-2.173, 6.273, 1.332], [-6.519, -1.255, 1.332], [-8.692, 2.509, 1.332], [-2.173, -1.255, 1.332], [-4.346, 2.509, 1.332], [-6.519, 6.273, 1.332], [-6.519, -3.764, 2.212], [-8.692, 0.0, 2.212], [-4.346, 0.0, 2.212], [-6.519, 3.764, 2.212], [0.0, 0.0, 2.212], [-2.173, 3.764, 2.212], [-4.346, 7.528, 2.212], [-6.519, -3.764, 4.877], [-8.692, 0.0, 4.877], [-4.346, 0.0, 4.877], [-6.519, 3.764, 4.877], [0.0, 0.0, 4.877], [-2.173, 3.764, 4.877], [-4.346, 7.528, 4.877], [-8.692, -5.018, 5.757], [-2.173, 6.273, 5.757], [-6.519, -1.255, 5.757], [-8.692, 2.509, 5.757], [-2.173, -1.255, 5.757], [-4.346, 2.509, 5.757], [-6.519, 6.273, 5.757], [-8.728, -5.028, 8.377], [-2.121, 6.324, 8.401], [-6.504, -1.232, 8.375], [-8.769, 2.522, 8.402], [-2.153, -1.333, 8.401], [-4.348, 2.506, 8.63], [-6.501, 6.242, 8.376], [-6.521, -3.771, 9.111], [-2.114, 3.843, 9.352], [-6.624, 3.77, 9.352], [-4.304, -0.097, 9.35], [-8.673, 0.053, 9.373], [-4.302, 7.478, 9.38], [-2.235, 11.268, 9.384], [-2.184, 8.782, 11.637], [-7.255, 0.077, 11.72], [-5.015, 6.236, 11.721], [-0.798, 1.213, 11.723], [-6.527, -3.771, 11.765], [-7.821, 3.766, 11.847], [-3.718, -1.125, 11.846], [-1.53, 4.88, 11.849], [-10.187, 3.312, 13.33], [-9.439, -0.373, 13.333], [-4.303, 8.355, 13.34], [-7.189, 5.947, 13.395], [-5.926, -1.675, 13.384], [-8.642, -4.28, 13.396], [-6.573, 2.019, 13.497], [-3.676, 4.683, 13.493], [-2.808, 0.822, 13.496], [-4.356, 2.51, 15.321], [-7.035, -6.1, 15.345], [-4.247, -3.006, 15.353], [-8.618, 1.972, 15.395], [-2.7, 6.484, 15.379], [-4.913, 0.182, 15.393], [-2.065, 3.192, 15.395], [-8.334, -2.174, 15.383], [-1.796, -0.931, 15.42], [-2.187, 8.794, 15.411], [-6.099, 4.138, 15.436], [-6.527, -3.754, 15.45], [-0.717, 1.22, 15.463], [-7.29, -0.025, 15.454], [-5.089, 6.302, 15.461], [-3.645, 4.606, 17.377], [-5.813, -1.668, 17.41], [-10.153, 3.354, 17.41], [-2.916, 0.932, 17.391], [-7.255, 5.952, 17.406], [-9.437, -0.327, 17.408], [-6.507, 1.983, 17.376], [-8.682, -4.285, 17.396], [-4.335, 8.269, 17.4], [-4.553, 2.73, 19.345], [-6.739, -3.527, 19.375], [-2.398, 9.019, 19.366], [-7.355, -0.304, 19.426], [-0.845, 0.939, 19.419], [-5.175, 5.977, 19.418], [-1.133, 5.07, 19.321], [-3.306, -1.195, 19.324], [-7.667, 3.815, 19.31], [-5.075, 0.413, 19.375], [-7.252, -5.856, 19.377], [-2.896, 6.689, 19.375], [-2.173, 2.923, 19.358], [-4.353, -3.342, 19.358], [-8.706, 1.667, 19.365], [-3.526, 4.554, 21.351], [-5.695, -1.7, 21.355], [-10.066, 3.322, 21.346], [-2.987, 0.843, 21.357], [-7.329, 5.877, 21.327], [-9.521, -0.408, 21.352], [-6.528, 2.086, 21.332], [-8.71, -4.162, 21.354], [-4.376, 8.365, 21.352]]}}], "notes_on_the_results": {"notes": ["in cell 1 the two interfaces together are rich in the semiconductor's anions, as the search could choose among a face's endings and add atoms; a real contact with fewer to draw on could have another barrier", "a negative interface energy may mean that the two crystals gain by reacting, or may come from where a free chemical potential was put in its range. The barrier is that of the arrangements found, and another search could give a different one", "the search could add or remove atoms at the chemical potentials given, as if from a reservoir, and the interface energy includes what that gained; had the two crystals been their only source, with pure elements left over, the same cells would give −0.02 J/m², or less if those elements reacted in turn", "the calculated gap is 0.2 to 0.4 eV narrower than the measured one"]}, "run_times": ["structure search with the learned potential PET-MAD (186 atoms): 624 s on 16 vCPUs (Intel Xeon).", "r²SCAN relaxation in our DFT code (186 atoms): 1,173 s on 60 vCPUs (Intel Xeon).", "r²SCAN single point in our DFT code (186 atoms): 1,782 s on 60 vCPUs (Intel Xeon)."]}